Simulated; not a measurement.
{"formula": "NbMoGaC", "space_group": "P6_3mc", "property": "electric field gradients and quadrupole couplings", "method": {"name": "r²SCAN", "program": "dft", "known_error": "In our tests on 74 crystals, 83 quadrupole couplings of various elements lay typically 10% from the measured ones, and within 25% four times in five, though small ones can be far off."}, "notes": ["The gradients are for atoms at rest. Vzz is the tensor's principal value of largest size. A coupling is the size of eQVzz/h, for the isotope's tabulated quadrupole moment Q (Stone, IAEA, INDC(NDS)-0833, 2021)."], "caution": "Some of these results are doubtful; see the notes after them.", "values": {"sites": {"Nb": {"Vzz_1e21_V_per_m2": 3.73, "asymmetry": 0.0, "isotope": "93Nb", "quadrupole_coupling_size_MHz": 28.9, "highest_NQR_line_MHz": 4.82}, "Mo": {"Vzz_1e21_V_per_m2": -0.6, "asymmetry": 0.0, "isotope": "95Mo", "quadrupole_coupling_size_MHz": 0.319, "highest_NQR_line_MHz": 0.096}, "Ga": {"Vzz_1e21_V_per_m2": -12.4, "asymmetry": 0.0, "Vzz_axis": "along c", "isotope": "69Ga", "quadrupole_coupling_size_MHz": 51.5, "highest_NQR_line_MHz": 25.7}, "C": {"Vzz_1e21_V_per_m2": -0.02}}}, "structure": {"cell": {"a": 3.118, "c": 13.154}, "sites": [["Nb", "2b", "1/3", "2/3", 0], ["Mo", "2b", "1/3", "2/3", 0.3215], ["Ga", "2b", "1/3", "2/3", 0.6646], ["C", "2a", 0, 0, 0.4061]], "relaxed_in": "r²SCAN", "starting_structure": "a calculated one from the Open Quantum Materials Database"}, "ground_state": {"method": "r²SCAN", "program": "dft", "energy_above_hull_meV_per_atom": 52, "magnetic_order": "none"}, "notes_on_the_results": {"notes": ["By Löwdin's projections, Ga's p orbital along the axis of Vzz holds 0.95 electrons, and the two across it 0.64 each on average. These counts move charge from anions to cations, so they compare only between sites with like neighbours, and to about 0.03 electron. In our tests such counts followed large changes of a gradient, but not always those of about 10%.", "At Nb, Mo and C, a coarser mesh of k-points may change the gradient by up to a quarter, or by 0.04 × 10²¹ V/m² where it is small.", "At C the asymmetry comes out as 0.00. Only Vzz is given as a value, and it shows only that the gradient is near zero, since in a metal so small a one may be mostly the k-mesh's noise."]}, "run_times": {"this_property": ["r²SCAN single point with electric field gradients (8 atoms, 4,732 k-points): 9 s on 16 vCPUs (AMD EPYC).", "r²SCAN single point with electric field gradients (8 atoms, 2,000 k-points): 31 s on 4 vCPUs (Intel Xeon).", "r²SCAN single point (8 atoms, 1,024 k-points): 42 s on 4 vCPUs (Intel Xeon).", "Together these used 7.3 vCPU-minutes."]}}